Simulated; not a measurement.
{"formula": "Hf2Fe3Si", "space_group": "P6_3/mmc", "property": "relaxed structure and formation energy", "method": {"name": "r²SCAN", "program": "dft", "known_error": "On magnetic metals in our tests, it missed measured formation enthalpies by 0.08 eV per atom and volumes by 2% on average. Its competing phases and elements may have used any of our builds. Put on one zero, their energies agreed within 0.13 meV per atom in nine of ten, but about one magnetic run in fifty ended in another state."}, "notes": ["A learned potential took the relaxation's first steps, and DFT finished it. No distortion of lower symmetry was looked for, except any that an order of spins or orbitals brings, so the crystal may be unstable against one.", "The values with spin–orbit coupling rest on a further run, with no atom moved and the spins started along c. All the others leave it out.", "The hull is built from a list of measured and predicted phases of these elements, in the same method. Most of those were relaxed by a learned potential and then loosely by DFT, which in a few left the potential's cell as it was.", "In our tests the cohesive energies of 22 transition metals missed by 0.4 eV per atom on average, and a compound carries its elements' errors in proportion.", "The states at the Fermi level are averaged over about 0.1 eV.", "The formation energy is relative to hcp Hf, ferromagnetic bcc Fe and diamond Si.", "Our list of phases has no other structure of this formula, so none was compared.", "The relaxed crystal is itself among the listed phases, one from the Materials Project.", "r²SCAN puts the magnetic metals Cr, Fe and Co too low in energy beside many of their compounds, so one that has been made can seem unstable, most of all where that element is among its competing phases. In our tests, the formation energies of CoSb, Co₂P, Zr₂Co, HfCo₂, FeGe, FeSi and Cr₃Si lay about 0.1 to 0.2 eV per atom above measured ones, but those of Pt's alloys with Cr or Fe (CrPt₃, FePt, FePt₃ and Fe₃Pt) lay about as far below.", "r²SCAN can give a metal moments that are too large, or that the real one lacks, and can choose the wrong order."], "values": {"formation_energy_eV_per_atom": -0.483, "energy_above_hull_meV_per_atom": 0, "cohesive_energy_eV_per_atom": 5.71, "band_gap_eV": 0.0, "states_at_fermi_level_per_eV_per_atom": 0.35, "unenhanced_sommerfeld_coefficient_mJ_per_K2_per_mol_of_atoms": 0.82, "density_g_per_cm3": 10.8, "volume_Å3_per_atom": 14.16, "magnetic_order": "ferromagnetic", "kind_of_order_is_decided_in_this_method": true, "net_moment_μB_per_formula_unit": 4.43, "formation_energy_with_spin_orbit_eV_per_atom": -0.487, "band_gap_with_spin_orbit_eV": 0.0, "states_at_fermi_level_with_spin_orbit_per_eV_per_atom": 0.36, "dimensions_of_bonding": 3, "is_polar": false, "nearest_neighbours_Å": {"Fe–Fe": 2.42, "Fe–Si": 2.48, "Hf–Fe": 2.89}, "neighbours": {"Hf": "9 Fe at 2.89 Å, 3 Si at 2.90 Å and 4 Hf (1 at 3.00 and 3 at 3.03 Å)", "Fe": "4 Fe (2 at 2.42 and 2 at 2.51 Å), 2 Si at 2.48 Å and 6 Hf at 2.89 Å [icosahedron]", "Si": "6 Fe at 2.48 Å and 6 Hf at 2.90 Å [icosahedron]"}, "lowest_mixture_of_other_formulas": [{"formula": "HfFe2", "space_group": "Fd-3m", "share_of_atoms": 0.5, "formation_energy_eV_per_atom": -0.256, "structure_is_from": "the Materials Project"}, {"formula": "HfFeSi", "space_group": "Pnma", "share_of_atoms": 0.5, "formation_energy_eV_per_atom": -0.685, "structure_is_from": "our own calculations"}], "energy_above_that_mixture_meV_per_atom": -13}, "structure": {"cell": {"a": 4.936, "c": 8.052}, "sites": [["Hf", "4f", "1/3", "2/3", 0.0636], ["Fe", "6h", 0.8303, 0.6606, 0.25], ["Si", "2a", 0, 0, 0]], "relaxed_in": "r²SCAN", "before_relaxation": {"source": "a calculated one from the Materials Project", "space_group": "P6_3/mmc", "cell": {"a": 4.928, "c": 8.037}, "sites": [["Hf", "4f", "1/3", "2/3", 0.0638], ["Fe", "6h", 0.8302, 0.6604, 0.25], ["Si", "2a", 0, 0, 0]]}}, "run_times": {"relaxation_and_ground_state": ["The learned potential PET-OMat, first guess at the structure, which DFT may not use (12 atoms): 7 s on 4 vCPUs (Intel Xeon).", "r²SCAN single point, 3 runs (12 atoms, spin-polarised): from 26 s to 77 s (both of those: 320 k-points, light settings) on 4 vCPUs, summing to 2.4 min.", "r²SCAN single point (24 atoms, 160 k-points, spin-polarised, light settings): 8.4 min on 16 vCPUs (AMD EPYC).", "r²SCAN relaxation (12 atoms, 320 k-points, spin-polarised, 6 steps): 3.1 min on 4 vCPUs (AMD EPYC 7571).", "r²SCAN relaxation, 2 runs (spin-polarised): 19 s (12 atoms, 320 k-points, 6 steps) and 21 s (24 atoms, 192 k-points, 5 steps) on 16 vCPUs (AMD EPYC).", "r²SCAN single point, 16 runs: from 5 s (12 atoms, 320 k-points, light settings) to 98 s (24 atoms, 300 k-points, spin-polarised) on 4 vCPUs, summing to 12 min.", "r²SCAN single point, with its SCF unconverged (24 atoms, 160 k-points, spin-polarised, light settings): 3.3 min on 16 vCPUs (AMD EPYC).", "r²SCAN single point with band energies (12 atoms, 600 k-points, bands at 125 k-points, spin-polarised): 2.8 min on 4 vCPUs (Intel Xeon Platinum 8259CL).", "r²SCAN single point with density of states (12 atoms, 144 k-points, 1,152-point k-mesh for the density of states, spin-polarised): 71 s on 4 vCPUs (Intel Xeon Platinum 8488C).", "r²SCAN+SOC single point with density of states (12 atoms, 144 k-points, 1,152-point k-mesh for the density of states): 2.8 min on 16 vCPUs (AMD EPYC).", "Together these used 5.5 vCPU-hours."]}}